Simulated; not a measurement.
{"formula": "MnP4O11", "space_group": "P-1", "property": "magnetic ground state among collinear orders", "method": {"name": "r²SCAN+U (U = 1.7 eV on Mn)", "program": "dft", "known_error": "On oxides and halides with a U in our tests, it told rightly whether a magnet has a net moment or is an antiferromagnet in 158 of 184, missed measured ordered moments by 0.3 μB on average, and gave an order to 10 of 11 that really have none. Its competing phases and elements may have used any of our builds. Put on one zero, their energies agreed within 0.13 meV per atom in nine of ten, but about one magnetic run in fifty ended in another state."}, "notes": ["The moments are spins alone, and a site's is that within a sphere whose radius is about 0.4 of its atom's shortest bond.", "A label such as Mn1 counts that element's sites, in the structure's order.", "In our tests on oxides of divalent Mn or Ni, the gap in r²SCAN with a U was mostly too narrow, by up to 1.8 eV."], "caution": "Some of these results are doubtful; see the notes after them.", "values": {"magnetic_order": "ferrimagnetic", "kind_of_order_is_decided_in_this_method": false, "net_moment_μB_per_formula_unit": 0.0, "site_moments_μB": {"Mn1": 4.27, "Mn2": -4.25}, "list_of_orders": [{"order": "spins opposed in none of the Mn1–Mn2 pairs at 5.78 Å, all at 5.83 Å, all at 5.99 Å and none of the Mn2–Mn2 pairs at 6.50 Å", "energy_meV_per_magnetic_atom": -0.3}, {"order": "spins opposed in none of the Mn1–Mn2 pairs at 5.78 Å, all at 5.83 Å, all at 5.99 Å and all of the Mn2–Mn2 pairs at 6.50 Å", "energy_meV_per_magnetic_atom": -0.3}, {"order": "spins opposed in all of the Mn1–Mn2 pairs at 5.78 Å, all at 5.83 Å, all at 5.99 Å and all of the Mn2–Mn2 pairs at 6.50 Å", "energy_meV_per_magnetic_atom": -0.3}, {"order": "the ground state's order (spins opposed in all of the Mn1–Mn2 pairs at 5.78 Å, all at 5.83 Å, all at 5.99 Å and none of the Mn2–Mn2 pairs at 6.50 Å)", "energy_meV_per_magnetic_atom": -0.3}, {"order": "parallel spins", "energy_meV_per_magnetic_atom": 0}]}, "structure": {"cell": {"a": 9.302, "b": 9.344, "c": 10.799, "alpha": 108.8, "beta": 108.62, "gamma": 90.41}, "sites": [["Mn", "2i", 0.2245, 0.2664, 0.4933], ["Mn", "2i", 0.2556, 0.7671, 0.0214], ["P", "2i", 0.0868, 0.4454, 0.7501], ["P", "2i", 0.1022, 0.2339, 0.9119], ["P", "2i", 0.1055, 0.9114, 0.768], ["P", "2i", 0.2344, 0.5807, 0.3919], ["P", "2i", 0.261, 0.9161, 0.5608], ["P", "2i", 0.4139, 0.0955, 0.2802], ["P", "2i", 0.4327, 0.245, 0.0777], ["P", "2i", 0.4447, 0.5764, 0.2355], ["O", "2i", 0.0277, 0.7542, 0.0394], ["O", "2i", 0.0469, 0.1776, 0.2969], ["O", "2i", 0.0785, 0.335, 0.6138], ["O", "2i", 0.0899, 0.5365, 0.2559], ["O", "2i", 0.0929, 0.0905, 0.7833], ["O", "2i", 0.1422, 0.3677, 0.8688], ["O", "2i", 0.1773, 0.5967, 0.8141], ["O", "2i", 0.1909, 0.8642, 0.654], ["O", "2i", 0.1893, 0.03, 0.5037], ["O", "2i", 0.2134, 0.9143, 0.9032], ["O", "2i", 0.2297, 0.5131, 0.4954], ["O", "2i", 0.2525, 0.2397, 0.0367], ["O", "2i", 0.2584, 0.7614, 0.4427], ["O", "2i", 0.2967, 0.9625, 0.2013], ["O", "2i", 0.3225, 0.6074, 0.124], ["O", "2i", 0.3688, 0.5345, 0.3375], ["O", "2i", 0.388, 0.2316, 0.384], ["O", "2i", 0.4147, 0.3171, 0.6804], ["O", "2i", 0.4336, 0.9698, 0.6467], ["O", "2i", 0.4756, 0.1483, 0.1745], ["O", "2i", 0.4915, 0.1966, 0.9621], ["O", "2i", 0.4975, 0.4121, 0.1751]], "relaxed_in": "r²SCAN+U (U = 1.7 eV on Mn)", "starting_structure": "a measured one from the Crystallography Open Database"}, "ground_state": {"method": "r²SCAN+U", "program": "dft", "energy_above_hull_meV_per_atom": 5}, "notes_on_the_results": {"notes": ["By their coarse meshes of k-points, the list's energies can be several meV off.", "The lowest orders that were compared lie within 1 meV per magnetic atom of each other, so in this method the crystal would order only below about 10 K, if at all, unless other pairs of spins couple more strongly.", "The crystal lies 5 meV per atom above another structure of this formula, a measured one (COD 8104075) in space group P2_1/c.", "The magnetic order is undecided, since the lowest states are too close to rank with confidence. One of them has a net moment of 2.5 μB per formula unit, and the values are for another. Its opposed Mn moments are equal, as in an antiferromagnet, and it counts as ferrimagnetic only because no symmetry relates their sites. Spins are opposed in all of the Mn1–Mn2 pairs at 5.78 Å and in all at 5.83 Å.", "This is the lowest state found from 34 collinear starts. The list's distances and energies, per Mn, are from rougher runs with fewer k-points, on the structure relaxed from parallel spins. With the full k-points, and relaxed only where that promised a gain, this state lies 0.3 meV per Mn below parallel spins. Relaxing this order promised next to no gain, so its structure is the one to which the parallel start relaxed. In the rougher runs, an opposed order at −0.3 meV per Mn has a gap in r²SCAN+U that is 0.11 eV wider than parallel spins'. The list leaves out further states, from −0.2 up."]}}